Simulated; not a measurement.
{"formula": "La5Ga2Te", "space_group": "I4/mcm", "property": "magnetic ground state among collinear orders", "method": {"name": "r²SCAN", "program": "dft", "known_error": "On metals with no moment on V to Ni or in an f shell in our tests, it told rightly whether a magnet has a net moment or is an antiferromagnet in 4 of 7, gave moments to 7 of 18 that have no magnetic order, and made weak magnets' moments several times too large. Its competing phases and elements may have used any of our builds. Put on one zero, their energies agreed within 0.13 meV per atom in nine of ten, but about one magnetic run in fifty ended in another state."}, "notes": ["The moments are spins alone, and a site's is that within a sphere whose radius is about 0.4 of its atom's shortest bond.", "A label such as La1 counts that element's sites, in the structure's order.", "The values with spin–orbit coupling rest on a further run, with no atom moved and the spins started along c. All the others leave it out.", "The polarisation is averaged over about 0.1 eV."], "caution": "Some of these results are doubtful; see the notes after them.", "values": {"magnetic_order": "ferromagnetic", "kind_of_order_is_decided_in_this_method": true, "net_moment_μB_per_formula_unit": 1.27, "magnetisation_T": 0.059, "site_moments_μB": {"La1": 0.07, "La2": 0.1, "Ga": -0.04}, "spin_polarisation_at_fermi_level_percent": 10, "with_spin_orbit": {"net_spin_moment_μB_per_formula_unit": 1.57}, "without_it_on_the_same_k_points": {"net_spin_moment_μB_per_formula_unit": 1.57}, "list_of_orders": [{"order": "parallel spins", "energy_meV_per_magnetic_atom": 0}, {"order": "no moments", "energy_meV_per_magnetic_atom": 10.0}]}, "structure": {"cell": {"a": 8.637, "c": 13.355}, "sites": [["La", "4c", 0, 0, 0], ["La", "16l", 0.151, 0.651, 0.1419], ["Ga", "8h", 0.349, 0.849, 0], ["Te", "4a", 0, 0, 0.25]], "relaxed_in": "r²SCAN", "starting_structure": "a calculated one from the Alexandria database"}, "ground_state": {"method": "r²SCAN", "program": "dft", "energy_above_hull_meV_per_atom": 36}, "notes_on_the_results": {"notes": ["By their coarse meshes of k-points, the list's energies can be several meV off.", "The pairs that Te bridges at over 140° are La–Te–La at 6.68 Å (180°) and 6.75 Å (141°). DFT often gives a metal weak moments that the real one lacks, so this one's may not be real.", "This is the lowest state found from seven collinear starts. The list's distances and energies, per La, are from rougher runs with fewer k-points, on the structure relaxed from parallel spins. With the full k-points, and relaxed only where that promised a gain, the best other state lies 7.5 meV per La higher."]}}